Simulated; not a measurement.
{"formula": "Sb2S3", "space_group": "P-1", "property": "Seebeck coefficient against doping and temperature", "of": {"carriers": "holes"}, "method": {"name": "Boltzmann equation at a constant relaxation time, on r²SCAN's bands with spin–orbit coupling and without rVV10", "program": "The DFT code and BoltzTraP2 26.3.1", "known_error": "In our only tests with gaps over 1 eV in r²SCAN, on three oxides and TiCoSb, whose gaps reach 2.2 eV, it fell short of all 14 measured coefficients, typically by a third. Our checks add no k-points between the lines that a note describes, so a value can occasionally be off by several times what they show, above all where many bands cross near an edge, as in a supercell."}, "notes": ["Each mass is that of one parabolic band with as many holes and the same conductivity or Seebeck coefficient.", "The values without an axis are for grains of all orientations side by side. In so low a symmetry the axes are the conductivity's principal ones, which are found anew at each doping and temperature.", "While one sign of carrier conducts, the coefficient depends on how the relaxation time changes with energy, and not on its length. The second set of values has scattering in proportion to the density of states, which in doped crystals missed measurements by more, nearly always falling short, and sometimes had the wrong sign.", "The highest power factor is sought among the dopings of 10¹⁷ to 10²¹ per cm³ that give the coefficient the carriers' own sign, and leave the Fermi level within 0.5 eV of the gap.", "Doping only moves the Fermi level in the static crystal's bands, which is crude at 10²¹ per cm³. Phonon drag and polarons are left out, and whether the crystal can be so doped or so heated isn't calculated.", "The remaining notes are on the crystal's structure and ground state.", "The gap in r²SCAN+rVV10 is typically 20 to 30% too narrow, by our tests."], "caution": "The crystal's structure or ground state is in some doubt; see the notes after the results.", "values": {"net_doping_per_cm3": [1e+18, 1e+19, 1e+20, 1e+21], "seebeck_coefficient_microvolt_per_K": {"300 K": [571, 374, 184, 47], "600 K": [657, 459, 264, 98], "900 K": [710, 512, 316, 136]}, "seebeck_coefficient_with_scattering_by_density_of_states_microvolt_per_K": {"300 K": [527, 330, 144, -3], "600 K": [604, 406, 210, 34], "900 K": [652, 453, 256, 71]}, "seebeck_coefficient_by_axis_microvolt_per_K": {"best conducting": {"300 K": [572, 375, 184, 61], "600 K": [663, 465, 272, 110], "900 K": [719, 521, 325, 141]}, "second": {"300 K": [574, 376, 185, 19], "600 K": [646, 448, 250, 67], "900 K": [688, 490, 293, 110]}, "third": {"300 K": [562, 365, 180, 50], "600 K": [663, 465, 272, 115], "900 K": [732, 533, 338, 164]}}, "conductivity_over_relaxation_time_1e18_per_ohm_m_s": {"300 K": [0.021, 0.2, 1.9, 13], "600 K": [0.016, 0.16, 1.5, 11], "900 K": [0.012, 0.12, 1.2, 9.3]}, "conductivity_over_relaxation_time_by_axis_1e18_per_ohm_m_s": {"best conducting": {"300 K": [0.03, 0.3, 2.9, 21], "600 K": [0.024, 0.24, 2.3, 19], "900 K": [0.019, 0.19, 1.8, 15]}, "second": {"300 K": [0.023, 0.23, 2.2, 12], "600 K": [0.018, 0.18, 1.7, 10], "900 K": [0.012, 0.12, 1.2, 8.1]}, "third": {"300 K": [0.0084, 0.083, 0.76, 5.3], "600 K": [0.0064, 0.064, 0.62, 4.7], "900 K": [0.0052, 0.052, 0.51, 4.3]}}, "undoped_seebeck_coefficient_microvolt_per_K": {"900 K": -426}, "undoped_seebeck_coefficient_with_scattering_by_density_of_states_microvolt_per_K": {"900 K": -816}, "undoped_seebeck_coefficient_by_axis_microvolt_per_K": {"best conducting": {"900 K": -793}, "second": {"900 K": -110}, "third": {"900 K": 166}}, "undoped_conductivity_over_relaxation_time_1e18_per_ohm_m_s": {"900 K": 4e-05}, "undoped_conductivity_over_relaxation_time_by_axis_1e18_per_ohm_m_s": {"best conducting": {"900 K": 6.2e-05}, "second": {"900 K": 4.2e-05}, "third": {"900 K": 1.6e-05}}, "undoped_carriers_of_each_sign_per_cm3": {"900 K": 1000000000000000.0}, "fermi_level_below_the_valence_band_top_eV": {"300 K": [-0.11, -0.05, 0.02, 0.16], "600 K": [-0.28, -0.16, -0.03, 0.14], "900 K": [-0.48, -0.3, -0.12, 0.1]}, "conductivity_mass_in_electron_masses": {"300 K": [1.4, 1.4, 1.4, 2.2], "600 K": [1.8, 1.8, 1.8, 2.5], "900 K": [2.3, 2.3, 2.4, 3.0]}, "seebeck_mass_in_electron_masses": {"300 K": [1.8, 1.8, 1.8, 1.6], "600 K": [1.8, 1.8, 1.8, 1.8], "900 K": [1.8, 1.8, 1.8, 1.8]}, "highest_power_factor_over_relaxation_time_1e10_W_per_m_K2_s": {"300 K": 6.7, "600 K": 13, "900 K": 18}, "doping_at_that_power_factor_per_cm3": {"300 K": 1e+20, "600 K": 3e+20, "900 K": 6e+20}, "seebeck_coefficient_at_that_power_factor_microvolt_per_K": {"300 K": 158, "600 K": 167, "900 K": 177}, "gap_of_these_bands_eV": 1.94}, "structure": {"cell": {"a": 6.211, "b": 8.804, "c": 10.501, "alpha": 100.19, "beta": 97.85, "gamma": 89.09}, "sites": [["Sb", "2i", 0.0624, 0.1378, 0.1507], ["Sb", "2i", 0.1632, 0.8184, 0.3454], ["Sb", "2i", 0.42, 0.6965, 0.6632], ["Sb", "2i", 0.3882, 0.3664, 0.8343], ["S", "2i", 0.0593, 0.0904, 0.3766], ["S", "2i", 0.0383, 0.27, 0.8752], ["S", "2i", 0.2321, 0.394, 0.2366], ["S", "2i", 0.2777, 0.4308, 0.6141], ["S", "2i", 0.3106, 0.7678, 0.8841], ["S", "2i", 0.4879, 0.892, 0.2608]], "relaxed_in": "r²SCAN+rVV10", "starting_structure": "a guess, made by putting other elements into another crystal's structure, and relaxing or resizing it with learned potentials"}, "ground_state": {"method": "r²SCAN+rVV10", "program": "dft", "energy_above_hull_meV_per_atom": 39, "magnetic_order": "none"}, "notes_on_the_results": {"notes": ["The bands have a gap of 1.94 eV, against a gap of 1.97 eV without spin–orbit coupling.", "Within 0.3 eV of their top, the valence bands have maxima at a point near k = (0.15, 0.02, −0.19) (2 valleys), at a point near k = (0.25, −0.02, 0.28) (2 valleys, 0.20 eV lower) and at the zone-boundary point k = (0, 0.5, 0) (one valley, 0.29 eV lower). Here k is in the reciprocal axes of the conventional cell. Valleys with a barrier of under 15 meV between them count as one. Where two bands cross, the interpolation can make the crossing look like a valley.", "The sums count the calculated bands' states within 1.2 eV of the band edges, with BoltzTraP2's limit on the Fermi function's argument (fd._FD_XMAX) set to 60. For the second set, our script finds the mean squared velocity at each energy in bins of 0.005 meV, on up to eight randomly shifted k-meshes.", "BoltzTraP2 interpolated the bands from 969 k-points that symmetry leaves distinct, and misses further points near the edges by about 1 meV. The crystal's lattice planes lie up to 10.2 Å apart, so each k-point near a band edge was put on a line of 12 across the zone, at right angles to those planes. As a check, the sums were repeated with lines of half as many, and with a Fourier series that is smoother from one line to the next, each time with other random shifts. That changes the given tables of Seebeck coefficients and conductivities by 3% or less, with a coefficient's size taken as at least 86 μV/K and at most 500.", "The undoped values hang on the gap, and the coefficient above all on the assumption that electrons and holes have the same relaxation time. At 900 K they hold only for a perfect crystal, since a real one's defects can outnumber so few carriers. At 300 and 600 K so few carriers cross the gap that they aren't given.", "The remaining notes are on the crystal's structure and ground state.", "The crystal lies 39 meV per atom above another structure of this formula, one from the Materials Project in space group Pnma, whose strongest bonds, judged by their lengths, form chains."]}, "run_times": {"this_property": ["r²SCAN single point (20 atoms, 24 k-points): 18 s on 4 vCPUs (AMD EPYC).", "r²SCAN single point (20 atoms, 72 k-points): 14 s on 16 vCPUs (AMD EPYC).", "r²SCAN single point with band energies, 3 runs (20 atoms, 24 k-points): from 9 s (bands at 15 k-points) to 14 s (bands at 45 k-points) on 16 vCPUs (AMD EPYC), summing to 36 s.", "r²SCAN+SOC single point with band energies, 4 runs (20 atoms, 24 k-points): from 40 s (bands at 37 k-points) to 89 s (bands at 111 k-points) on 16 vCPUs (AMD EPYC), summing to 5.0 min.", "r²SCAN+SOC single point with band energies, 4 runs (20 atoms, 24 k-points): from 2.9 min to 7.1 min (both of those: bands at 162 k-points) on 16 vCPUs (Intel Xeon), summing to 19 min.", "BoltzTraP2, band interpolation and Boltzmann transport, 3 runs (20 atoms, 19 bands): from 10 s to 15 s (both of those: 969 irreducible k-points) on 4 vCPUs (AMD EPYC), summing to 39 s.", "BoltzTraP2, band interpolation and search for valleys (20 atoms, 19 bands, 328 irreducible k-points): 3 s on 4 vCPUs (AMD EPYC).", "Together these used 6.6 vCPU-hours."]}}